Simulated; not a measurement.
{"material": "α-FeSi₂ on InGaAs₂(110)", "family": "semiconductors under one contact", "design": {"semiconductor": "InGaAs2", "face": "(110)", "contact": "alpha-FeSi2"}, "name": "α-FeSi₂ on InGaAs₂(110)", "semiconductor": "InGaAs2", "semiconductor_face": "(110)", "contact": "alpha-FeSi2", "contact_structure": "tetragonal", "contact_space_group": "P4/mmm", "spin": "none, so any magnetic order is left out", "terminating_element": null, "segregated_element": null, "method": "Periodic cells of alternating semiconductor and contact, each with two interfaces and its own orientation of the contact, which takes the strain. The learned potential PET-MAD chose each cell's endings and arrangement. Our DFT code then relaxed all but the semiconductor's middle in r²SCAN (PAW, 480 eV). A barrier joins r²SCAN's Fermi level to the bulk's HSE06 band edges through the electrostatic potential in that middle, with spin–orbit coupling in the valence edge. It and the interface energy are means of the cell's two interfaces. The interface energy is against the bulk semiconductor and the strained contact, whose strain energy is the learned potential's, at the chemical potentials given, which are in the middle of any range that is left free, and against the pure element for any added atoms. That with no reservoir has each cell at the potentials that favour it least, of those that the two crystals allow with the difference between the two mixed elements held as given. A relaxation has settled once its forces are under 0.12 eV/Å and the next step promises under 0.03 eV, or once they are under 0.35 eV/Å and two steps have gained under 0.03 eV.", "check_against_measurements": {"summary": "The calculated electron barriers were compared with 84 published values, for cleanly laid metals and a few silicides on 16 semiconductors, and their difference between two semiconductors under one contact was 0.42 eV off (root mean square), or 0.38 eV without two partly finished cases. Diamond, SiC, GaN and ZnO were then set aside, as their barriers had been 0.6 to 1.2 eV off in separate checks of changing the contact, and on the other eleven it was 0.30 eV off, against 0.58 eV for predicting none, with barriers that were 0.16 eV too low on average, and nearly 0.4 eV on ZnS, ZnTe and CdTe. The difference between two contacts on one III–V crystal was worse than predicting none, and so was that between two nitrides or other such compounds on Si or Ge. On Ge, counting a later comparison, six of the seven contacts that were calculated under 0.35 eV measure 0.49 to 0.60. The ordered alloys, InAs, GaSb, AlSb, AlP, BP, BAs, BeTe, CdSe, the polar faces of CdS, compound contacts on any of these but Si and Ge, hole barriers, interface energies and the effect of changing the face are unchecked.", "properties": {"electron barrier": {"bar": "missed, with an error in a change of 0.42 eV, against a bar of 0.40 and 1.50 for predicting no change, once two partly finished cases are counted", "least_change_taken_as_resolved": "0.45 eV"}}, "failed": {"a barrier's change between two contacts on one III–V crystal": "an error in a change of 0.22 eV, against a bar of 0.40 and 0.17 for predicting no change", "a barrier's change between two nitrides or other such compounds on Si or Ge": "an error in a change of 0.36 eV, against a bar of 0.40 and 0.26 for predicting no change"}}, "notes": ["arsenic's chemical potential is against its layers as r²SCAN relaxed them, which lie much further apart than in grey arsenic", "every interface is clean and at 0 K; the search lets the outer 3 to 4 Å of each crystal mix, which for a reactive metal can take up most or all of the contact, as that may be only 11 Å thick", "the search is short and can miss the lowest arrangement, and the barriers have no image lowering or band bending", "the k-mesh is shifted to leave out the zone's centre, so states at a band's very edge aren't sampled; a negative barrier means that the Fermi level lies in the band, and its size is rough", "VASP supplied the band edges' small steps from the k-mesh to the true extrema, and the spin–orbit shift", "the two mixed elements' chemical potentials differ as the energies of formation of InAs and GaAs do, or as nearly as the contact allows", "InGaAs₂ is an ordered crystal, which stands for the alloy with equal parts"], "caution": "Some of these results are doubtful; see the notes after them.", "electron_barrier_eV": 0.06, "hole_barrier_eV": 0.46, "hse06_band_gap_eV": 0.52, "interface_energy_J_per_m2": 1.85, "interface_energy_with_no_reservoir_J_per_m2": 2.25, "values_are": "means over the cells", "cells_without_a_result": 0, "barrier_standard_error_eV": 0.14, "barrier_standard_error_is": "from these cells' scatter", "chemical_potentials_against_the_elements_eV": {"In": -0.36, "Ga": -0.49, "As": -0.36, "Fe": -0.32, "Si": -0.16}, "cells": [{"contact_face": "(001)", "contact_strains_percent": [3.8, -1.4], "area_angstrom2": 73.8, "formula": "As37Fe40Ga18In15Si60", "electron_barrier_eV": -0.0, "hole_barrier_eV": 0.52, "interface_energy_J_per_m2": 1.92, "depth_of_the_deepest_atom_whose_bonding_differs_from_the_bulks_angstrom": 3.9, "k_mesh": [4, 2, 1], "largest_force_eV_per_angstrom": 0.068, "relaxation_settled": true, "thickest_mixed_layer_angstrom": 0.0, "contact_atoms": 100, "contact_atoms_over_3.6_angstrom_from_the_semiconductors": 64, "structure_from_the_learned_potential": {"lattice_angstrom": [[0.0, 5.92, 0.0], [-12.462, 0.0, 0.0], [-2.323, 1.506, 40.034]], "species": ["Si", "Si", "Si", "Si", "Si", "Si", "Si", "Si", "Si", "Si", "Fe", "Fe", "Fe", "Fe", "Fe", "Fe", "Fe", "Fe", "Fe", "Fe", "As", "As", "As", "As", "Ga", "Ga", "Ga", "Ga", "In", "As", "As", "As", "In", "In", "Ga", "Ga", "Ga", "As", "As", "As", "As", "In", "As", "In", "As", "In", "Ga", "As", "Ga", "As", "Ga", "As", "As", "In", "As", "In", "As", "In", "Ga", "As", "Ga", "As", "Ga", "As", "As", "In", "As", "In", "As", "In", "Ga", "As", "Ga", "As", "Ga", "As", "As", "In", "As", "As", "In", "In", "Ga", "Ga", "As", "As", "As", "As", "As", "As", "Fe", "Fe", "Fe", "Fe", "Fe", "Fe", "Fe", "Fe", "Fe", "Fe", "Si", "Si", "Si", "Si", "Si", "Si", "Si", "Si", "Si", "Si", "Si", "Si", "Si", "Si", "Si", "Si", "Si", "Si", "Si", "Si", "Fe", "Fe", "Fe", "Fe", "Fe", "Fe", "Fe", "Fe", "Fe", "Fe", "Si", "Si", "Si", "Si", "Si", "Si", "Si", "Si", "Si", "Si", "Si", "Si", "Si", "Si", "Si", "Si", "Si", "Si", "Si", "Si", "Fe", "Fe", "Fe", "Fe", "Fe", "Fe", "Fe", "Fe", "Fe", "Fe", "Si", "Si", "Si", "Si", "Si", "Si", "Si", "Si", "Si", "Si"], "cartesian_positions_angstrom": [[-2.559, 6.104, -14.694], [-3.842, 2.514, -14.673], [-10.024, 2.498, -14.613], [-1.253, 3.731, -14.619], [-11.22, 4.935, -14.603], [0.02, 1.372, -14.604], [-6.265, 1.37, -14.588], [-5.023, 4.95, -14.592], [-8.747, 6.102, -14.53], [-7.507, 3.74, -14.484], [-1.968, 1.939, -13.486], [-3.168, 4.328, -13.448], [-0.692, 5.538, -13.44], [-9.42, 4.284, -13.356], [-11.834, 3.148, -13.363], [-5.588, 3.115, -13.31], [-6.819, 5.556, -13.268], [-8.144, 1.931, -13.253], [-10.628, 0.769, -13.162], [-4.373, 0.801, -13.161], [-3.511, 2.627, -11.896], [-2.426, 5.906, -11.882], [-9.944, 2.567, -11.804], [-6.377, 1.512, -11.739], [-11.632, 4.981, -11.693], [-0.258, 1.635, -11.712], [-8.703, 5.716, -11.637], [-5.094, 4.886, -11.636], [-1.925, 2.844, -9.519], [-8.262, 4.732, -9.334], [-12.369, 4.572, -9.331], [-4.17, 4.477, -9.318], [-6.284, 2.932, -9.269], [-10.263, 3.062, -9.16], [-4.177, 5.897, -7.296], [-0.014, 5.929, -7.275], [-8.296, 5.918, -7.213], [-2.093, 1.36, -7.335], [-10.366, 1.328, -7.254], [-6.25, 1.333, -7.234], [-8.308, 4.557, -5.193], [-10.385, 2.96, -5.193], [-4.154, 4.557, -5.193], [-6.231, 2.96, -5.193], [-12.462, 4.557, -5.193], [-2.077, 2.96, -5.193], [-8.308, 0.0, -3.116], [-10.385, 1.363, -3.116], [-4.154, 0.0, -3.116], [-6.231, 1.363, -3.116], [-12.462, 0.0, -3.116], [-2.077, 1.363, -3.116], [-8.308, 4.557, -1.038], [-10.385, 2.96, -1.038], [-4.154, 4.557, -1.038], [-6.231, 2.96, -1.038], [-12.462, 4.557, -1.038], [-2.077, 2.96, -1.038], [-8.308, 0.0, 1.038], [-10.385, 1.363, 1.038], [-4.154, 0.0, 1.038], [-6.231, 1.363, 1.038], [-12.462, 0.0, 1.038], [-2.077, 1.363, 1.038], [-8.308, 4.557, 3.116], [-10.385, 2.96, 3.116], [-4.154, 4.557, 3.116], [-6.231, 2.96, 3.116], [-12.462, 4.557, 3.116], [-2.077, 2.96, 3.116], [-8.308, 0.0, 5.193], [-10.385, 1.363, 5.193], [-4.154, 0.0, 5.193], [-6.231, 1.363, 5.193], [-12.462, 0.0, 5.193], [-2.077, 1.363, 5.193], [-8.361, 4.433, 7.058], [-6.065, 3.246, 7.165], [-4.028, 4.814, 7.376], [-12.359, 4.406, 7.318], [-2.132, 3.015, 7.279], [-10.32, 2.664, 7.464], [-8.855, 0.506, 8.361], [-0.273, 4.979, 9.691], [-3.595, 5.476, 10.175], [-6.189, 3.733, 10.155], [-2.303, 2.693, 10.122], [-7.237, 0.749, 10.214], [-9.849, 5.069, 10.231], [-11.143, 1.868, 10.223], [-1.777, 4.652, 11.507], [-4.211, 3.509, 11.537], [-5.508, 5.813, 11.565], [-11.646, 5.86, 11.596], [-7.918, 4.673, 11.607], [-9.228, 1.075, 11.653], [-0.502, 2.306, 11.669], [-2.983, 1.147, 11.729], [-10.444, 3.462, 11.768], [-6.726, 2.281, 11.818], [-1.109, 0.506, 12.859], [-12.347, 4.084, 12.886], [-4.831, 1.7, 12.891], [-3.607, 5.228, 12.911], [-8.593, 2.895, 12.933], [-6.04, 4.11, 12.957], [-2.344, 2.953, 12.945], [-9.828, 5.281, 12.978], [-7.374, 0.453, 12.988], [-11.111, 1.671, 12.986], [-9.832, 5.25, 15.306], [-8.587, 2.88, 15.275], [-7.344, 0.494, 15.307], [-12.333, 4.072, 15.254], [-11.085, 1.687, 15.302], [-3.601, 5.241, 15.266], [-2.349, 2.894, 15.276], [-1.106, 0.503, 15.238], [-6.08, 4.076, 15.29], [-4.839, 1.695, 15.249], [-10.458, 3.47, 16.656], [-9.211, 1.103, 16.679], [-7.963, 4.653, 16.682], [-0.487, 2.288, 16.65], [-11.708, 5.837, 16.665], [-4.217, 3.475, 16.659], [-2.973, 1.106, 16.629], [-1.727, 4.661, 16.657], [-6.711, 2.289, 16.638], [-5.462, 5.843, 16.667], [-9.84, 5.245, 18.033], [-8.589, 2.88, 18.026], [-7.335, 0.52, 18.023], [-12.326, 4.063, 18.02], [-11.084, 1.698, 18.028], [-3.591, 5.258, 18.014], [-2.352, 2.88, 18.012], [-1.11, 0.517, 18.015], [-6.09, 4.063, 18.017], [-4.839, 1.702, 18.01], [-9.838, 5.239, 20.362], [-8.599, 2.867, 20.351], [-7.351, 0.495, 20.344], [-12.312, 4.064, 20.35], [-11.072, 1.688, 20.358], [-3.592, 5.244, 20.34], [-2.344, 2.875, 20.339], [-1.095, 0.505, 20.344], [-6.098, 4.054, 20.337], [-4.841, 1.687, 20.334], [-10.453, 3.465, 21.734], [-9.212, 1.093, 21.731], [-7.973, 4.645, 21.715], [-0.473, 2.283, 21.697], [-11.69, 5.835, 21.736], [-4.22, 3.467, 21.695], [-2.966, 1.1, 21.702], [-1.72, 4.652, 21.704], [-6.726, 2.276, 21.681], [-5.474, 5.831, 21.694], [-9.827, 5.242, 23.154], [-8.588, 2.873, 23.096], [-7.347, 0.515, 23.091], [-12.322, 4.047, 23.09], [-11.075, 1.693, 23.129], [-3.59, 5.243, 23.08], [-2.336, 2.877, 23.083], [-1.093, 0.518, 23.091], [-6.111, 4.05, 23.05], [-4.858, 1.691, 23.039]]}, "structure_relaxed_in_r2scan": {"lattice_angstrom": [[0.0, 5.92, 0.0], [-12.462, 0.0, 0.0], [-2.321, 1.518, 40.105]], "species": ["Si", "Si", "Si", "Si", "Si", "Si", "Si", "Si", "Si", "Si", "Fe", "Fe", "Fe", "Fe", "Fe", "Fe", "Fe", "Fe", "Fe", "Fe", "As", "As", "As", "As", "Ga", "Ga", "Ga", "Ga", "In", "As", "As", "As", "In", "In", "Ga", "Ga", "Ga", "As", "As", "As", "As", "In", "As", "In", "As", "In", "Ga", "As", "Ga", "As", "Ga", "As", "As", "In", "As", "In", "As", "In", "Ga", "As", "Ga", "As", "Ga", "As", "As", "In", "As", "In", "As", "In", "Ga", "As", "Ga", "As", "Ga", "As", "As", "In", "As", "As", "In", "In", "Ga", "Ga", "As", "As", "As", "As", "As", "As", "Fe", "Fe", "Fe", "Fe", "Fe", "Fe", "Fe", "Fe", "Fe", "Fe", "Si", "Si", "Si", "Si", "Si", "Si", "Si", "Si", "Si", "Si", "Si", "Si", "Si", "Si", "Si", "Si", "Si", "Si", "Si", "Si", "Fe", "Fe", "Fe", "Fe", "Fe", "Fe", "Fe", "Fe", "Fe", "Fe", "Si", "Si", "Si", "Si", "Si", "Si", "Si", "Si", "Si", "Si", "Si", "Si", "Si", "Si", "Si", "Si", "Si", "Si", "Si", "Si", "Fe", "Fe", "Fe", "Fe", "Fe", "Fe", "Fe", "Fe", "Fe", "Fe", "Si", "Si", "Si", "Si", "Si", "Si", "Si", "Si", "Si", "Si"], "cartesian_positions_angstrom": [[-2.557, 6.095, -14.685], [-3.826, 2.516, -14.665], [-10.035, 2.496, -14.628], [-1.253, 3.722, -14.611], [-11.218, 4.922, -14.602], [0.022, 1.374, -14.604], [-6.264, 1.358, -14.588], [-5.011, 4.945, -14.582], [-8.742, 6.082, -14.537], [-7.503, 3.742, -14.494], [-1.954, 1.926, -13.479], [-3.162, 4.326, -13.415], [-0.685, 5.533, -13.445], [-9.421, 4.272, -13.355], [-11.825, 3.144, -13.347], [-5.585, 3.107, -13.314], [-6.819, 5.549, -13.255], [-8.154, 1.926, -13.279], [-10.614, 0.766, -13.19], [-4.341, 0.809, -13.153], [-3.49, 2.599, -11.87], [-2.403, 5.875, -11.835], [-9.952, 2.553, -11.801], [-6.398, 1.53, -11.744], [-11.64, 4.978, -11.697], [-0.254, 1.653, -11.687], [-8.706, 5.695, -11.645], [-5.095, 4.894, -11.628], [-1.913, 2.795, -9.536], [-8.256, 4.709, -9.34], [-12.403, 4.587, -9.334], [-4.153, 4.47, -9.294], [-6.268, 2.908, -9.302], [-10.289, 3.062, -9.164], [-4.188, 5.908, -7.294], [-0.017, 5.938, -7.27], [-8.299, 5.92, -7.218], [-2.099, 1.365, -7.318], [-10.369, 1.329, -7.25], [-6.26, 1.342, -7.232], [-8.308, 4.557, -5.193], [-10.385, 2.96, -5.193], [-4.154, 4.557, -5.193], [-6.231, 2.96, -5.193], [-12.462, 4.557, -5.193], [-2.077, 2.96, -5.193], [-8.308, 0.0, -3.116], [-10.385, 1.363, -3.116], [-4.154, 0.0, -3.116], [-6.231, 1.363, -3.116], [-12.462, 0.0, -3.116], [-2.077, 1.363, -3.116], [-8.308, 4.557, -1.038], [-10.385, 2.96, -1.038], [-4.154, 4.557, -1.038], [-6.231, 2.96, -1.038], [-12.462, 4.557, -1.038], [-2.077, 2.96, -1.038], [-8.308, 0.0, 1.038], [-10.385, 1.363, 1.038], [-4.154, 0.0, 1.038], [-6.231, 1.363, 1.038], [-12.462, 0.0, 1.038], [-2.077, 1.363, 1.038], [-8.308, 4.557, 3.116], [-10.385, 2.96, 3.116], [-4.154, 4.557, 3.116], [-6.231, 2.96, 3.116], [-12.462, 4.557, 3.116], [-2.077, 2.96, 3.116], [-8.308, 0.0, 5.193], [-10.385, 1.363, 5.193], [-4.154, 0.0, 5.193], [-6.231, 1.363, 5.193], [-12.462, 0.0, 5.193], [-2.077, 1.363, 5.193], [-8.36, 4.43, 7.059], [-6.071, 3.221, 7.188], [-4.026, 4.782, 7.32], [-12.374, 4.43, 7.296], [-2.128, 2.986, 7.308], [-10.323, 2.668, 7.476], [-8.829, 0.54, 8.34], [-0.321, 5.038, 9.65], [-3.585, 5.458, 10.162], [-6.158, 3.713, 10.127], [-2.27, 2.681, 10.108], [-7.202, 0.755, 10.199], [-9.855, 5.042, 10.191], [-11.206, 1.87, 10.169], [-1.784, 4.642, 11.505], [-4.196, 3.51, 11.511], [-5.486, 5.805, 11.568], [-11.631, 5.861, 11.571], [-7.903, 4.663, 11.552], [-9.23, 1.053, 11.58], [-0.492, 2.306, 11.682], [-2.978, 1.137, 11.73], [-10.455, 3.442, 11.75], [-6.711, 2.279, 11.808], [-1.104, 0.494, 12.852], [-12.338, 4.09, 12.877], [-4.826, 1.694, 12.894], [-3.589, 5.223, 12.91], [-8.592, 2.879, 12.904], [-6.035, 4.1, 12.949], [-2.336, 2.949, 12.949], [-9.819, 5.263, 12.941], [-7.376, 0.452, 12.954], [-11.104, 1.652, 12.97], [-9.831, 5.247, 15.293], [-8.584, 2.878, 15.27], [-7.343, 0.496, 15.294], [-12.321, 4.073, 15.256], [-11.076, 1.685, 15.298], [-3.593, 5.243, 15.274], [-2.351, 2.89, 15.286], [-1.108, 0.502, 15.245], [-6.082, 4.07, 15.289], [-4.843, 1.69, 15.261], [-10.454, 3.468, 16.661], [-9.211, 1.098, 16.676], [-7.961, 4.65, 16.68], [-0.483, 2.286, 16.654], [-11.702, 5.835, 16.674], [-4.215, 3.471, 16.666], [-2.973, 1.102, 16.646], [-1.724, 4.658, 16.67], [-6.713, 2.284, 16.647], [-5.465, 5.838, 16.674], [-9.834, 5.241, 18.045], [-8.585, 2.874, 18.039], [-7.336, 0.513, 18.038], [-12.322, 4.058, 18.035], [-11.078, 1.694, 18.042], [-3.594, 5.25, 18.031], [-2.349, 2.875, 18.031], [-1.105, 0.512, 18.031], [-6.091, 4.057, 18.033], [-4.841, 1.695, 18.028], [-9.836, 5.244, 20.388], [-8.593, 2.875, 20.38], [-7.348, 0.503, 20.374], [-12.312, 4.065, 20.377], [-11.071, 1.693, 20.385], [-3.595, 5.247, 20.369], [-2.348, 2.879, 20.371], [-1.1, 0.509, 20.372], [-6.097, 4.06, 20.367], [-4.842, 1.692, 20.365], [-10.454, 3.467, 21.766], [-9.208, 1.1, 21.761], [-7.971, 4.651, 21.752], [-0.475, 2.284, 21.728], [-11.693, 5.836, 21.765], [-4.224, 3.471, 21.735], [-2.968, 1.104, 21.741], [-1.723, 4.656, 21.74], [-6.722, 2.282, 21.724], [-5.472, 5.837, 21.731], [-9.824, 5.246, 23.195], [-8.586, 2.873, 23.148], [-7.34, 0.515, 23.145], [-12.325, 4.048, 23.131], [-11.072, 1.69, 23.172], [-3.596, 5.246, 23.131], [-2.34, 2.878, 23.133], [-1.091, 0.517, 23.14], [-6.108, 4.058, 23.105], [-4.853, 1.693, 23.094]]}}, {"contact_face": "(101)", "contact_strains_percent": [3.2, 2.7], "area_angstrom2": 49.2, "formula": "As25Fe18Ga15In12Si30", "electron_barrier_eV": 0.33, "hole_barrier_eV": 0.19, "interface_energy_J_per_m2": 1.43, "rough_electron_barriers_at_the_semiconductors_upper_and_lower_faces_from_the_field_in_its_middle_eV": [0.13, 0.52], "k_mesh": [4, 4, 1], "largest_force_eV_per_angstrom": 0.119, "relaxation_settled": true, "thickest_mixed_layer_angstrom": 0.0, "contact_atoms": 48, "contact_atoms_over_3.6_angstrom_from_the_semiconductors": 29, "structure_from_the_learned_potential": {"lattice_angstrom": [[0.0, 5.92, 0.0], [-8.308, 0.0, 0.0], [-2.921, -2.199, 38.623]], "species": ["Si", "Si", "Si", "Fe", "Fe", "Fe", "Si", "Si", "Si", "Si", "Si", "Si", "Fe", "Fe", "Fe", "As", "Ga", "Ga", "In", "In", "As", "As", "Ga", "Ga", "As", "As", "As", "In", "As", "In", "Ga", "As", "Ga", "As", "As", "In", "As", "In", "Ga", "As", "Ga", "As", "As", "In", "As", "In", "Ga", "As", "Ga", "As", "As", "As", "In", "In", "Ga", "Ga", "As", "As", "As", "As", "In", "In", "Ga", "Ga", "As", "As", "Ga", "Fe", "Fe", "Fe", "Si", "Si", "Si", "Si", "Si", "Si", "Fe", "Fe", "Fe", "Si", "Si", "Si", "Si", "Si", "Si", "Fe", "Fe", "Fe", "Si", "Si", "Si", "Si", "Si", "Si", "Fe", "Fe", "Fe", "Si", "Si", "Si"], "cartesian_positions_angstrom": [[-6.248, 5.034, -14.828], [-0.719, 5.02, -14.779], [-3.469, 5.019, -14.778], [-7.633, 3.185, -14.386], [-4.863, 3.184, -14.385], [-2.094, 3.146, -14.37], [-6.246, 1.273, -13.84], [-0.721, 1.262, -13.737], [-3.464, 1.262, -13.735], [-6.249, 3.713, -12.504], [-0.734, 3.661, -12.403], [-3.454, 3.659, -12.4], [-7.567, 1.853, -12.121], [-4.932, 1.855, -12.119], [-2.092, 1.842, -12.017], [-6.248, 5.991, -11.358], [-0.694, 5.892, -11.216], [-3.486, 5.897, -11.211], [-6.228, 2.985, -9.571], [-2.08, 2.698, -9.528], [-0.116, 4.509, -9.194], [-4.038, 4.51, -9.192], [-8.293, 5.938, -7.233], [-4.167, 5.94, -7.231], [-6.23, 1.419, -7.371], [-2.075, 1.346, -7.27], [-4.154, 4.557, -5.193], [-6.231, 2.96, -5.193], [-8.308, 4.557, -5.193], [-2.077, 2.96, -5.193], [-4.154, 0.0, -3.116], [-6.231, 1.363, -3.116], [-8.308, 0.0, -3.116], [-2.077, 1.363, -3.116], [-4.154, 4.557, -1.038], [-6.231, 2.96, -1.038], [-8.308, 4.557, -1.038], [-2.077, 2.96, -1.038], [-4.154, 0.0, 1.038], [-6.231, 1.363, 1.038], [-8.308, 0.0, 1.038], [-2.077, 1.363, 1.038], [-4.154, 4.557, 3.116], [-6.231, 2.96, 3.116], [-8.308, 4.557, 3.116], [-2.077, 2.96, 3.116], [-4.154, 0.0, 5.193], [-6.231, 1.363, 5.193], [-8.308, 0.0, 5.193], [-2.077, 1.363, 5.193], [-8.289, 4.511, 7.22], [-4.172, 4.534, 7.236], [-2.088, 2.953, 7.291], [-6.22, 2.903, 7.322], [-8.309, 5.926, 9.214], [-4.157, 5.884, 9.285], [-2.085, 1.307, 9.358], [-6.234, 1.348, 9.481], [-4.02, 4.291, 11.171], [-0.08, 4.52, 11.204], [-6.271, 2.982, 11.612], [-1.916, 2.634, 11.637], [-0.76, 5.728, 13.158], [-3.718, 5.488, 13.209], [-6.438, 2.046, 14.184], [-3.55, 2.103, 14.259], [-0.873, 2.163, 14.265], [-2.279, 6.054, 15.069], [-5.001, 0.33, 15.118], [-7.771, 6.211, 15.132], [-6.4, 4.345, 15.365], [-0.813, 4.295, 15.445], [-3.65, 4.249, 15.552], [-0.879, 0.812, 16.791], [-3.619, 0.802, 16.832], [-6.395, 0.784, 16.88], [-5.025, 4.771, 17.332], [-7.777, 4.771, 17.336], [-2.244, 4.825, 17.371], [-0.865, 2.951, 17.825], [-6.401, 2.942, 17.828], [-3.617, 2.94, 17.852], [-0.85, 5.425, 19.129], [-3.638, 5.421, 19.138], [-6.403, 5.416, 19.141], [-2.245, 3.536, 19.661], [-5.016, 3.545, 19.665], [-7.782, 3.544, 19.664], [-0.855, 1.656, 20.161], [-3.633, 1.651, 20.173], [-6.394, 1.655, 20.165], [-0.861, 4.13, 21.465], [-3.629, 4.126, 21.479], [-6.401, 4.125, 21.483], [-2.249, 2.256, 21.953], [-5.015, 2.257, 21.965], [-7.78, 2.254, 21.952], [-0.858, 0.364, 22.486], [-3.631, 0.351, 22.504], [-6.394, 0.352, 22.503]]}, "structure_relaxed_in_r2scan": {"lattice_angstrom": [[0.0, 5.92, 0.0], [-8.308, 0.0, 0.0], [-2.92, -2.207, 38.734]], "species": ["Si", "Si", "Si", "Fe", "Fe", "Fe", "Si", "Si", "Si", "Si", "Si", "Si", "Fe", "Fe", "Fe", "As", "Ga", "Ga", "In", "In", "As", "As", "Ga", "Ga", "As", "As", "As", "In", "As", "In", "Ga", "As", "Ga", "As", "As", "In", "As", "In", "Ga", "As", "Ga", "As", "As", "In", "As", "In", "Ga", "As", "Ga", "As", "As", "As", "In", "In", "Ga", "Ga", "As", "As", "As", "As", "In", "In", "Ga", "Ga", "As", "As", "Ga", "Fe", "Fe", "Fe", "Si", "Si", "Si", "Si", "Si", "Si", "Fe", "Fe", "Fe", "Si", "Si", "Si", "Si", "Si", "Si", "Fe", "Fe", "Fe", "Si", "Si", "Si", "Si", "Si", "Si", "Fe", "Fe", "Fe", "Si", "Si", "Si"], "cartesian_positions_angstrom": [[-6.249, 5.032, -14.846], [-0.723, 5.023, -14.798], [-3.469, 5.023, -14.795], [-7.632, 3.161, -14.422], [-4.868, 3.158, -14.419], [-2.096, 3.152, -14.387], [-6.247, 1.282, -13.864], [-0.722, 1.274, -13.756], [-3.47, 1.274, -13.75], [-6.25, 3.676, -12.536], [-0.734, 3.65, -12.407], [-3.454, 3.649, -12.404], [-7.558, 1.859, -12.107], [-4.942, 1.862, -12.098], [-2.092, 1.846, -12.03], [-6.25, 5.985, -11.449], [-0.712, 5.866, -11.241], [-3.473, 5.869, -11.236], [-6.228, 2.984, -9.56], [-2.08, 2.701, -9.556], [-0.107, 4.53, -9.194], [-4.044, 4.53, -9.186], [-8.296, 5.948, -7.214], [-4.167, 5.951, -7.211], [-6.232, 1.423, -7.359], [-2.077, 1.356, -7.28], [-4.154, 4.557, -5.193], [-6.231, 2.96, -5.193], [-8.308, 4.557, -5.193], [-2.077, 2.96, -5.193], [-4.154, 0.0, -3.116], [-6.231, 1.363, -3.116], [-8.308, 0.0, -3.116], [-2.077, 1.363, -3.116], [-4.154, 4.557, -1.038], [-6.231, 2.96, -1.038], [-8.308, 4.557, -1.038], [-2.077, 2.96, -1.038], [-4.154, 0.0, 1.038], [-6.231, 1.363, 1.038], [-8.308, 0.0, 1.038], [-2.077, 1.363, 1.038], [-4.154, 4.557, 3.116], [-6.231, 2.96, 3.116], [-8.308, 4.557, 3.116], [-2.077, 2.96, 3.116], [-4.154, 0.0, 5.193], [-6.231, 1.363, 5.193], [-8.308, 0.0, 5.193], [-2.077, 1.363, 5.193], [-8.28, 4.513, 7.208], [-4.169, 4.543, 7.226], [-2.083, 2.965, 7.288], [-6.209, 2.907, 7.321], [-8.3, 5.936, 9.188], [-4.149, 5.887, 9.275], [-2.073, 1.318, 9.343], [-6.223, 1.356, 9.468], [-3.991, 4.281, 11.142], [-0.04, 4.528, 11.169], [-6.246, 2.981, 11.614], [-1.844, 2.64, 11.619], [-0.751, 5.708, 13.139], [-3.772, 5.464, 13.189], [-6.453, 2.018, 14.179], [-3.586, 2.085, 14.244], [-0.893, 2.167, 14.232], [-2.289, 6.079, 15.052], [-5.018, 0.274, 15.089], [-7.773, 6.183, 15.109], [-6.413, 4.331, 15.355], [-0.835, 4.31, 15.433], [-3.647, 4.269, 15.53], [-0.875, 0.804, 16.769], [-3.641, 0.81, 16.79], [-6.4, 0.79, 16.862], [-5.022, 4.78, 17.347], [-7.783, 4.779, 17.348], [-2.248, 4.821, 17.366], [-0.87, 2.949, 17.818], [-6.406, 2.951, 17.823], [-3.628, 2.943, 17.843], [-0.856, 5.42, 19.139], [-3.634, 5.419, 19.147], [-6.408, 5.414, 19.156], [-2.248, 3.527, 19.676], [-5.018, 3.537, 19.688], [-7.787, 3.528, 19.681], [-0.859, 1.656, 20.202], [-3.637, 1.654, 20.213], [-6.4, 1.654, 20.214], [-0.862, 4.118, 21.508], [-3.632, 4.118, 21.521], [-6.403, 4.117, 21.524], [-2.248, 2.256, 22.019], [-5.016, 2.258, 22.036], [-7.786, 2.255, 22.024], [-0.86, 0.359, 22.552], [-3.643, 0.352, 22.574], [-6.39, 0.353, 22.574]]}}, {"contact_face": "(001)", "contact_strains_percent": [2.9, -5.2], "area_angstrom2": 98.4, "formula": "As55Fe56Ga28In25Si84", "electron_barrier_eV": -0.15, "hole_barrier_eV": 0.67, "interface_energy_J_per_m2": 2.2, "k_mesh": [4, 2, 1], "largest_force_eV_per_angstrom": 0.078, "relaxation_settled": true, "thickest_mixed_layer_angstrom": 0.0, "contact_atoms": 140, "contact_atoms_over_3.6_angstrom_from_the_semiconductors": 92, "structure_from_the_learned_potential": {"lattice_angstrom": [[4.154, 5.92, 0.0], [-12.462, 5.92, 0.0], [3.664, -3.937, 44.007]], "species": ["Si", "Si", "Si", "Si", "Si", "Si", "Si", "Si", "Si", "Si", "Si", "Si", "Si", "Si", "Fe", "Fe", "Fe", "Fe", "Fe", "Fe", "Fe", "Fe", "Fe", "Fe", "Fe", "Fe", "Fe", "Fe", "As", "As", "As", "Ga", "Ga", "As", "As", "Ga", "Ga", "As", "As", "As", "As", "As", "In", "In", "In", "In", "Ga", "Ga", "Ga", "Ga", "As", "As", "As", "As", "As", "In", "As", "In", "As", "In", "As", "In", "Ga", "As", "Ga", "As", "Ga", "As", "Ga", "As", "As", "In", "As", "In", "As", "In", "As", "In", "Ga", "As", "Ga", "As", "Ga", "As", "Ga", "As", "As", "In", "As", "In", "As", "In", "As", "In", "Ga", "As", "Ga", "As", "Ga", "As", "Ga", "As", "As", "As", "As", "As", "In", "In", "In", "In", "Ga", "Ga", "Ga", "Ga", "As", "As", "As", "As", "As", "In", "As", "As", "In", "As", "In", "In", "In", "Ga", "Ga", "Ga", "As", "As", "As", "As", "As", "Ga", "Fe", "Fe", "Fe", "Fe", "Fe", "Fe", "Fe", "Fe", "Fe", "Fe", "Fe", "Fe", "Fe", "Fe", "Si", "Si", "Si", "Si", "Si", "Si", "Si", "Si", "Si", "Si", "Si", "Si", "Si", "Si", "Si", "Si", "Si", "Si", "Si", "Si", "Si", "Si", "Si", "Si", "Si", "Si", "Si", "Si", "Fe", "Fe", "Fe", "Fe", "Fe", "Fe", "Fe", "Fe", "Fe", "Fe", "Fe", "Fe", "Fe", "Fe", "Si", "Si", "Si", "Si", "Si", "Si", "Si", "Si", "Si", "Si", "Si", "Si", "Si", "Si", "Si", "Si", "Si", "Si", "Si", "Si", "Si", "Si", "Si", "Si", "Si", "Si", "Si", "Si", "Fe", "Fe", "Fe", "Fe", "Fe", "Fe", "Fe", "Fe", "Fe", "Fe", "Fe", "Fe", "Fe", "Fe", "Si", "Si", "Si", "Si", "Si", "Si", "Si", "Si", "Si", "Si", "Si", "Si", "Si", "Si"], "cartesian_positions_angstrom": [[-5.898, 3.272, -14.728], [-3.702, 6.256, -14.692], [-0.477, 4.18, -14.651], [1.604, 7.156, -14.652], [-9.716, 7.931, -14.634], [-7.053, 8.388, -14.633], [-6.455, 5.86, -14.634], [-7.583, 10.968, -14.609], [-1.068, 6.71, -14.631], [0.096, 1.628, -14.603], [2.164, 4.605, -14.591], [-3.176, 3.705, -14.607], [-4.399, 8.816, -14.598], [-9.12, 5.446, -14.58], [-4.815, 4.75, -13.508], [-8.687, 9.462, -13.422], [-7.468, 4.362, -13.409], [-5.354, 7.281, -13.375], [0.554, 5.699, -13.358], [-2.101, 5.21, -13.355], [1.134, 3.092, -13.308], [-1.515, 2.69, -13.308], [-2.695, 7.729, -13.326], [3.2, 6.102, -13.269], [-6.049, 9.849, -13.257], [-0.084, 8.168, -13.21], [-10.723, 6.508, -13.173], [-8.07, 6.963, -13.174], [-5.916, 3.49, -11.935], [-9.625, 8.12, -11.796], [1.531, 7.192, -11.769], [-0.412, 4.275, -11.715], [-4.01, 6.059, -11.718], [0.097, 1.631, -11.696], [-6.546, 8.099, -11.71], [-7.753, 10.817, -11.671], [-8.893, 5.23, -11.667], [-1.328, 6.711, -11.684], [-4.005, 4.834, -9.391], [-8.439, 4.629, -9.294], [-0.075, 4.26, -9.271], [-8.242, 10.502, -9.267], [-2.282, 2.792, -9.374], [-6.17, 3.34, -9.284], [-10.284, 8.879, -9.271], [-6.253, 8.839, -9.134], [-0.062, 5.854, -7.322], [-8.312, 11.873, -7.247], [-4.04, 5.958, -7.238], [-8.341, 5.914, -7.221], [-2.017, 7.394, -7.377], [-2.152, 1.278, -7.264], [-10.376, 7.27, -7.247], [-6.206, 7.178, -7.196], [-8.308, 4.557, -5.193], [-6.231, 8.88, -5.193], [-4.154, 4.557, -5.193], [-6.231, 2.96, -5.193], [-8.308, 10.478, -5.193], [-10.385, 8.88, -5.193], [0.0, 4.557, -5.193], [-2.077, 2.96, -5.193], [-8.308, 5.92, -3.116], [-6.231, 7.283, -3.116], [-4.154, 5.92, -3.116], [-2.077, 7.283, -3.116], [-12.462, 5.92, -3.116], [-10.385, 7.283, -3.116], [0.0, 5.92, -3.116], [-2.077, 1.363, -3.116], [-8.308, 4.557, -1.038], [-6.231, 8.88, -1.038], [-4.154, 4.557, -1.038], [-6.231, 2.96, -1.038], [-8.308, 10.478, -1.038], [-10.385, 8.88, -1.038], [0.0, 4.557, -1.038], [-2.077, 2.96, -1.038], [-8.308, 5.92, 1.038], [-6.231, 7.283, 1.038], [-4.154, 5.92, 1.038], [-2.077, 7.283, 1.038], [-12.462, 5.92, 1.038], [-10.385, 7.283, 1.038], [0.0, 5.92, 1.038], [-2.077, 1.363, 1.038], [-8.308, 4.557, 3.116], [-6.231, 8.88, 3.116], [-4.154, 4.557, 3.116], [-2.077, 8.88, 3.116], [-8.308, 10.478, 3.116], [-10.385, 8.88, 3.116], [0.0, 4.557, 3.116], [-2.077, 2.96, 3.116], [-8.308, 5.92, 5.193], [-6.231, 7.283, 5.193], [-4.154, 5.92, 5.193], [-2.077, 7.283, 5.193], [-12.462, 5.92, 5.193], [-10.385, 7.283, 5.193], [0.0, 5.92, 5.193], [-2.077, 1.363, 5.193], [-8.344, 4.534, 7.243], [-0.024, 4.541, 7.264], [-8.274, 10.475, 7.269], [-4.147, 4.542, 7.268], [-2.089, 8.899, 7.25], [-10.376, 8.904, 7.265], [-2.083, 2.93, 7.283], [-6.244, 8.833, 7.302], [-8.357, 5.892, 9.28], [-0.089, 5.922, 9.311], [-8.195, 11.859, 9.314], [-4.139, 5.907, 9.328], [2.086, 7.132, 9.302], [-2.122, 7.33, 9.356], [-6.258, 7.192, 9.387], [-10.341, 7.379, 9.417], [-0.17, 4.563, 11.349], [2.111, 3.297, 11.33], [-8.503, 4.491, 11.353], [-4.096, 4.513, 11.362], [-2.144, 2.774, 11.331], [-8.118, 10.57, 11.4], [-2.091, 8.968, 11.408], [-6.338, 8.56, 11.621], [-9.26, 6.03, 13.45], [-0.571, 5.064, 13.744], [-3.588, 4.738, 13.764], [-7.949, 11.355, 13.782], [-1.764, 7.762, 13.803], [-0.095, 2.279, 13.813], [-2.847, 1.786, 13.857], [-6.462, 6.753, 13.92], [-9.749, 8.86, 13.945], [-4.484, 9.348, 14.03], [-10.929, 7.219, 15.291], [-1.734, 3.4, 15.294], [-4.376, 2.938, 15.299], [-2.249, 5.999, 15.306], [-8.246, 7.655, 15.358], [0.935, 3.805, 15.382], [-1.143, 0.873, 15.381], [-5.039, 5.572, 15.444], [-6.195, 10.598, 15.471], [-7.622, 5.143, 15.48], [0.394, 6.353, 15.508], [-2.906, 8.511, 15.554], [-8.88, 10.178, 15.577], [-5.617, 8.066, 15.612], [-3.356, 4.496, 16.642], [-9.277, 6.176, 16.686], [-0.11, 2.35, 16.685], [-5.983, 4.071, 16.718], [-3.938, 6.99, 16.72], [-0.738, 4.873, 16.703], [-7.254, 9.127, 16.744], [1.965, 5.308, 16.728], [-2.744, 1.979, 16.728], [-7.78, 11.698, 16.746], [-1.229, 7.428, 16.745], [-9.948, 8.652, 16.761], [-4.539, 9.61, 16.807], [-6.653, 6.588, 16.836], [1.974, 5.313, 19.069], [-0.098, 2.354, 19.068], [-2.759, 1.943, 19.078], [-1.272, 7.428, 19.084], [-0.705, 4.884, 19.064], [-3.351, 4.468, 19.049], [-6.008, 4.053, 19.082], [-4.538, 9.556, 19.122], [-3.943, 6.996, 19.078], [-6.633, 6.578, 19.143], [-9.294, 6.165, 19.082], [-7.799, 11.671, 19.089], [-7.228, 9.119, 19.092], [-9.905, 8.682, 19.101], [0.35, 6.37, 20.472], [-1.728, 3.413, 20.486], [-4.389, 2.992, 20.49], [-2.904, 8.486, 20.482], [-2.318, 5.947, 20.488], [-4.98, 5.526, 20.503], [-7.659, 5.104, 20.534], [-6.178, 10.603, 20.5], [-5.581, 8.066, 20.508], [-8.26, 7.641, 20.511], [-10.929, 7.217, 20.509], [-1.135, 0.875, 20.482], [-8.853, 10.179, 20.478], [0.936, 3.834, 20.485], [1.978, 5.318, 21.872], [-0.102, 2.356, 21.879], [-2.768, 1.932, 21.878], [-1.279, 7.431, 21.879], [-0.69, 4.896, 21.878], [-3.355, 4.471, 21.887], [-6.025, 4.047, 21.891], [-4.546, 9.542, 21.898], [-3.944, 7.011, 21.888], [-6.615, 6.588, 21.901], [-9.297, 6.162, 21.896], [-7.818, 11.656, 21.883], [-7.217, 9.125, 21.887], [-9.89, 8.706, 21.884], [1.98, 5.31, 24.21], [-0.103, 2.342, 24.213], [-2.772, 1.922, 24.221], [-1.287, 7.42, 24.22], [-0.694, 4.883, 24.218], [-3.361, 4.461, 24.228], [-6.026, 4.041, 24.23], [-4.542, 9.533, 24.232], [-3.953, 6.995, 24.23], [-6.618, 6.576, 24.236], [-9.29, 6.151, 24.228], [-7.809, 11.649, 24.219], [-7.212, 9.111, 24.224], [-9.887, 8.688, 24.217], [0.34, 6.362, 25.616], [-1.732, 3.403, 25.619], [-4.403, 2.978, 25.616], [-2.913, 8.477, 25.621], [-2.322, 5.941, 25.622], [-4.99, 5.519, 25.642], [-7.658, 5.096, 25.628], [-6.174, 10.592, 25.618], [-5.579, 8.054, 25.629], [-8.25, 7.632, 25.622], [-10.922, 7.206, 25.612], [-1.134, 0.865, 25.608], [-8.845, 10.168, 25.603], [0.941, 3.823, 25.582], [1.971, 5.297, 26.971], [-0.084, 2.351, 26.994], [-2.781, 1.926, 27.022], [-1.291, 7.426, 27.045], [-0.7, 4.884, 27.035], [-3.365, 4.461, 27.027], [-6.037, 4.03, 27.027], [-4.544, 9.536, 27.036], [-3.941, 7.008, 27.04], [-6.623, 6.581, 27.052], [-9.292, 6.153, 27.018], [-7.806, 11.642, 27.031], [-7.213, 9.117, 27.012], [-9.882, 8.694, 27.013]]}, "structure_relaxed_in_r2scan": {"lattice_angstrom": [[4.154, 5.92, 0.0], [-12.462, 5.92, 0.0], [3.677, -3.924, 44.052]], "species": ["Si", "Si", "Si", "Si", "Si", "Si", "Si", "Si", "Si", "Si", "Si", "Si", "Si", "Si", "Fe", "Fe", "Fe", "Fe", "Fe", "Fe", "Fe", "Fe", "Fe", "Fe", "Fe", "Fe", "Fe", "Fe", "As", "As", "As", "Ga", "Ga", "As", "As", "Ga", "Ga", "As", "As", "As", "As", "As", "In", "In", "In", "In", "Ga", "Ga", "Ga", "Ga", "As", "As", "As", "As", "As", "In", "As", "In", "As", "In", "As", "In", "Ga", "As", "Ga", "As", "Ga", "As", "Ga", "As", "As", "In", "As", "In", "As", "In", "As", "In", "Ga", "As", "Ga", "As", "Ga", "As", "Ga", "As", "As", "In", "As", "In", "As", "In", "As", "In", "Ga", "As", "Ga", "As", "Ga", "As", "Ga", "As", "As", "As", "As", "As", "In", "In", "In", "In", "Ga", "Ga", "Ga", "Ga", "As", "As", "As", "As", "As", "In", "As", "As", "In", "As", "In", "In", "In", "Ga", "Ga", "Ga", "As", "As", "As", "As", "As", "Ga", "Fe", "Fe", "Fe", "Fe", "Fe", "Fe", "Fe", "Fe", "Fe", "Fe", "Fe", "Fe", "Fe", "Fe", "Si", "Si", "Si", "Si", "Si", "Si", "Si", "Si", "Si", "Si", "Si", "Si", "Si", "Si", "Si", "Si", "Si", "Si", "Si", "Si", "Si", "Si", "Si", "Si", "Si", "Si", "Si", "Si", "Fe", "Fe", "Fe", "Fe", "Fe", "Fe", "Fe", "Fe", "Fe", "Fe", "Fe", "Fe", "Fe", "Fe", "Si", "Si", "Si", "Si", "Si", "Si", "Si", "Si", "Si", "Si", "Si", "Si", "Si", "Si", "Si", "Si", "Si", "Si", "Si", "Si", "Si", "Si", "Si", "Si", "Si", "Si", "Si", "Si", "Fe", "Fe", "Fe", "Fe", "Fe", "Fe", "Fe", "Fe", "Fe", "Fe", "Fe", "Fe", "Fe", "Fe", "Si", "Si", "Si", "Si", "Si", "Si", "Si", "Si", "Si", "Si", "Si", "Si", "Si", "Si"], "cartesian_positions_angstrom": [[-5.921, 3.272, -14.714], [-3.679, 6.231, -14.693], [-0.478, 4.185, -14.648], [1.608, 7.158, -14.65], [-9.715, 7.942, -14.639], [-7.043, 8.37, -14.619], [-6.459, 5.86, -14.645], [-7.587, 10.96, -14.621], [-1.085, 6.705, -14.618], [0.083, 1.633, -14.607], [2.164, 4.598, -14.605], [-3.204, 3.707, -14.611], [-4.427, 8.83, -14.6], [-9.125, 5.451, -14.6], [-4.828, 4.755, -13.492], [-8.692, 9.471, -13.427], [-7.492, 4.384, -13.424], [-5.33, 7.254, -13.384], [0.562, 5.692, -13.38], [-2.111, 5.197, -13.332], [1.119, 3.093, -13.308], [-1.548, 2.715, -13.317], [-2.738, 7.74, -13.322], [3.219, 6.094, -13.28], [-6.052, 9.857, -13.259], [-0.115, 8.173, -13.201], [-10.719, 6.495, -13.21], [-8.089, 6.959, -13.178], [-5.964, 3.503, -11.944], [-9.632, 8.12, -11.813], [1.518, 7.183, -11.779], [-0.39, 4.278, -11.716], [-4.0, 6.068, -11.709], [0.09, 1.622, -11.727], [-6.532, 8.1, -11.738], [-7.732, 10.807, -11.682], [-8.903, 5.235, -11.673], [-1.364, 6.722, -11.694], [-3.985, 4.82, -9.399], [-8.429, 4.626, -9.288], [-0.061, 4.293, -9.254], [-8.242, 10.508, -9.257], [-2.25, 2.783, -9.406], [-6.155, 3.335, -9.276], [-10.281, 8.882, -9.289], [-6.246, 8.833, -9.144], [-0.055, 5.87, -7.31], [-8.309, 11.879, -7.24], [-4.047, 5.954, -7.242], [-8.347, 5.914, -7.222], [-2.023, 7.394, -7.364], [-2.137, 1.295, -7.26], [-10.375, 7.281, -7.246], [-6.211, 7.172, -7.194], [-8.308, 4.557, -5.193], [-6.231, 8.88, -5.193], [-4.154, 4.557, -5.193], [-6.231, 2.96, -5.193], [-8.308, 10.478, -5.193], [-10.385, 8.88, -5.193], [0.0, 4.557, -5.193], [-2.077, 2.96, -5.193], [-8.308, 5.92, -3.116], [-6.231, 7.283, -3.116], [-4.154, 5.92, -3.116], [-2.077, 7.283, -3.116], [-12.462, 5.92, -3.116], [-10.385, 7.283, -3.116], [0.0, 5.92, -3.116], [-2.077, 1.363, -3.116], [-8.308, 4.557, -1.038], [-6.231, 8.88, -1.038], [-4.154, 4.557, -1.038], [-6.231, 2.96, -1.038], [-8.308, 10.478, -1.038], [-10.385, 8.88, -1.038], [0.0, 4.557, -1.038], [-2.077, 2.96, -1.038], [-8.308, 5.92, 1.038], [-6.231, 7.283, 1.038], [-4.154, 5.92, 1.038], [-2.077, 7.283, 1.038], [-12.462, 5.92, 1.038], [-10.385, 7.283, 1.038], [0.0, 5.92, 1.038], [-2.077, 1.363, 1.038], [-8.308, 4.557, 3.116], [-6.231, 8.88, 3.116], [-4.154, 4.557, 3.116], [-2.077, 8.88, 3.116], [-8.308, 10.478, 3.116], [-10.385, 8.88, 3.116], [0.0, 4.557, 3.116], [-2.077, 2.96, 3.116], [-8.308, 5.92, 5.193], [-6.231, 7.283, 5.193], [-4.154, 5.92, 5.193], [-2.077, 7.283, 5.193], [-12.462, 5.92, 5.193], [-10.385, 7.283, 5.193], [0.0, 5.92, 5.193], [-2.077, 1.363, 5.193], [-8.341, 4.538, 7.226], [-0.019, 4.551, 7.253], [-8.272, 10.478, 7.256], [-4.141, 4.55, 7.255], [-2.086, 8.902, 7.256], [-10.374, 8.9, 7.277], [-2.077, 2.93, 7.29], [-6.242, 8.83, 7.31], [-8.344, 5.9, 9.269], [-0.09, 5.942, 9.297], [-8.19, 11.848, 9.309], [-4.135, 5.918, 9.313], [2.096, 7.134, 9.288], [-2.121, 7.347, 9.35], [-6.246, 7.206, 9.389], [-10.338, 7.375, 9.416], [-0.173, 4.579, 11.32], [2.1, 3.3, 11.33], [-8.488, 4.478, 11.335], [-4.091, 4.533, 11.346], [-2.134, 2.776, 11.328], [-8.111, 10.554, 11.394], [-2.075, 8.982, 11.418], [-6.336, 8.54, 11.67], [-9.272, 6.035, 13.456], [-0.588, 5.071, 13.741], [-3.591, 4.728, 13.769], [-7.947, 11.364, 13.776], [-1.769, 7.751, 13.793], [-0.084, 2.267, 13.831], [-2.838, 1.787, 13.854], [-6.475, 6.718, 13.913], [-9.765, 8.859, 13.94], [-4.441, 9.359, 13.974], [-10.922, 7.204, 15.31], [-1.74, 3.4, 15.323], [-4.368, 2.936, 15.283], [-2.247, 5.978, 15.296], [-8.254, 7.644, 15.341], [0.933, 3.805, 15.363], [-1.127, 0.852, 15.37], [-5.042, 5.551, 15.443], [-6.184, 10.583, 15.456], [-7.609, 5.126, 15.452], [0.4, 6.345, 15.501], [-2.93, 8.516, 15.534], [-8.877, 10.174, 15.556], [-5.609, 8.089, 15.537], [-3.371, 4.503, 16.633], [-9.253, 6.157, 16.671], [-0.115, 2.348, 16.667], [-5.978, 4.047, 16.704], [-3.948, 6.98, 16.69], [-0.735, 4.883, 16.692], [-7.252, 9.11, 16.719], [1.966, 5.298, 16.719], [-2.754, 1.966, 16.719], [-7.768, 11.681, 16.732], [-1.25, 7.426, 16.716], [-9.942, 8.644, 16.743], [-4.544, 9.611, 16.787], [-6.634, 6.604, 16.786], [1.978, 5.311, 19.062], [-0.098, 2.354, 19.055], [-2.761, 1.938, 19.068], [-1.279, 7.424, 19.066], [-0.702, 4.884, 19.056], [-3.356, 4.47, 19.038], [-6.013, 4.046, 19.068], [-4.545, 9.551, 19.105], [-3.945, 6.999, 19.059], [-6.627, 6.581, 19.109], [-9.288, 6.164, 19.064], [-7.8, 11.667, 19.076], [-7.227, 9.119, 19.075], [-9.903, 8.682, 19.087], [0.348, 6.37, 20.474], [-1.729, 3.411, 20.489], [-4.395, 2.989, 20.494], [-2.91, 8.484, 20.485], [-2.32, 5.946, 20.499], [-4.985, 5.526, 20.495], [-7.658, 5.103, 20.519], [-6.179, 10.601, 20.499], [-5.583, 8.063, 20.507], [-8.257, 7.639, 20.51], [-10.929, 7.215, 20.513], [-1.135, 0.874, 20.486], [-8.852, 10.176, 20.482], [0.937, 3.832, 20.491], [1.978, 5.315, 21.887], [-0.102, 2.354, 21.891], [-2.768, 1.928, 21.89], [-1.279, 7.428, 21.892], [-0.689, 4.892, 21.89], [-3.356, 4.466, 21.895], [-6.025, 4.043, 21.898], [-4.543, 9.54, 21.906], [-3.946, 7.004, 21.898], [-6.616, 6.582, 21.909], [-9.296, 6.159, 21.903], [-7.818, 11.653, 21.897], [-7.215, 9.122, 21.9], [-9.887, 8.701, 21.898], [1.981, 5.316, 24.225], [-0.102, 2.348, 24.226], [-2.77, 1.928, 24.233], [-1.284, 7.426, 24.234], [-0.692, 4.89, 24.231], [-3.361, 4.468, 24.236], [-6.027, 4.047, 24.239], [-4.542, 9.54, 24.242], [-3.953, 7.002, 24.239], [-6.617, 6.581, 24.245], [-9.288, 6.156, 24.237], [-7.808, 11.653, 24.233], [-7.212, 9.116, 24.237], [-9.885, 8.693, 24.231], [0.343, 6.369, 25.639], [-1.73, 3.409, 25.639], [-4.399, 2.987, 25.633], [-2.912, 8.484, 25.64], [-2.323, 5.947, 25.634], [-4.99, 5.525, 25.658], [-7.66, 5.102, 25.64], [-6.176, 10.597, 25.641], [-5.578, 8.06, 25.645], [-8.251, 7.639, 25.644], [-10.922, 7.212, 25.628], [-1.134, 0.87, 25.636], [-8.849, 10.174, 25.628], [0.942, 3.83, 25.613], [1.972, 5.3, 27.022], [-0.078, 2.353, 27.035], [-2.775, 1.932, 27.059], [-1.286, 7.431, 27.075], [-0.701, 4.89, 27.074], [-3.36, 4.464, 27.07], [-6.035, 4.037, 27.061], [-4.541, 9.541, 27.073], [-3.941, 7.011, 27.072], [-6.621, 6.583, 27.08], [-9.293, 6.158, 27.059], [-7.809, 11.648, 27.067], [-7.211, 9.121, 27.055], [-9.878, 8.695, 27.062]]}}], "notes_on_the_results": {"notes": ["in cell 1 the two interfaces together are rich in the semiconductor's anions, as the search could choose among a face's endings and add atoms; a real contact with fewer to draw on could have another barrier", "at electron barriers under 0.17 eV the Fermi level is inside r²SCAN's own conduction band, whose electrons may hold the barrier up", "at hole barriers under 0.05 eV the Fermi level is inside r²SCAN's own valence band, whose holes may hold the barrier up", "the search could add or remove atoms at the chemical potentials given, as if from a reservoir, and the interface energy includes what that gained; had the two crystals been their only source, with pure elements left over or the alloy's proportions shifted, the same cells would give 2.25 J/m², or less if those elements reacted in turn", "the calculated gap is 0.2 to 0.4 eV narrower than the measured one"]}, "run_times": ["structure search with the learned potential PET-MAD, 5 runs (100 to 248 atoms): 695 to 1,559 s each on 16 vCPUs (AMD EPYC, Intel Xeon).", "r²SCAN relaxation in our DFT code, 2 runs (100 to 170 atoms): 201 to 207 s each on 16 vCPUs (AMD EPYC, Intel Xeon).", "r²SCAN single point in our DFT code (170 atoms): 848 s on 16 vCPUs (AMD EPYC).", "r²SCAN single point in our DFT code (100 atoms): 99 s on 16 vCPUs (AMD EPYC).", "r²SCAN relaxation in our DFT code (248 atoms): 166 s on 60 vCPUs (AMD EPYC).", "r²SCAN single point in our DFT code (248 atoms): 256 s on 60 vCPUs (AMD EPYC)."]}